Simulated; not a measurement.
{"fragment": "CO2", "formula": "CO2", "face": "Ni(111)", "about": "Part of a network of reactions for the thermal atomic layer deposition of Ni on itself. The slab was cut from the crystal at rev-vdW-DF2's lattice (a = 3.497 Å), and is 6.1 Å thick, with its lowest 50% of atoms held. It's a magnet in rev-vdW-DF2, with up to 0.7 μB on an atom, and the learned potentials that proposed its structures take no spin. In rev-vdW-DF2's tests of this slab with Cl, CO and an adatom, a finer k-mesh than the energies' moved an energy of adsorption by up to 0.01 eV (0.8%), a wider cell (where the site was the same) by 0.007 eV (0.4%), and more held layers by 0.01 eV (0.6%), where the percentages are of those energies' mean size. r²SCAN+rVV10 makes the clean slab a stronger magnet than rev-vdW-DF2 does (0.81 μB an atom against 0.65), and can stand apart on it: counted from CH₄ and H₂, it puts a C atom 0.48 eV higher, against at most 0.13 on the pure metals without spin.", "method": "Plane-wave PAW DFT. rev-vdW-DF2 made the structures and vibrations, from starts that learned potentials proposed, and r²SCAN+rVV10, optB88-vdW and RPBE are single points on those structures. optB88-vdW is close kin to rev-vdW-DF2, so their agreement shows little, and RPBE has no dispersion, so it binds large fragments too weakly. A star marks what is adsorbed. Each fragment is alone in its cell on a clean face, where a film that grows is crowded and rough. Energies are electronic, with no zero-point energy unless they say so. The slab is Ni64, with its lowest 32 atoms held, in a cell of 0.85 nm² by 22.5 Å, with a dipole correction. Its k-mesh is 2×2 shifted for structures and 3×3 shifted for energies, which are extrapolated from a Gaussian smearing of 0.2 eV. Each energy had a search for lower electronic states. rev-vdW-DF2's also tested for a magnet, and the other methods have spin only where it found one. Free molecules and solids were relaxed in rev-vdW-DF2 too, in cells and meshes of their own, and each method has one cutoff for them and the slab. Atoms count as bonded within 1.22 times the sum of their covalent radii plus 0.1 Å, and hollows of different stacking aren't told apart. Wavenumbers are with the slab held still, so by the reduced mass the stretch of a bond to one of its atoms is too low, by up to about half where that atom is much the lighter.", "search": "The learned potential PET-MAD relaxed 112 starts, which were made by docking it at random sites. It then tried 64 changes to the lowest. Another learned potential relaxed 144 more starts. DFT relaxed 5 of the proposed structures.", "known_errors": ["Against 9 binding energies of H, O and small molecules on Ru, Rh and Ir, derived from measurements, the mean absolute error was 0.33 eV (29% of the mean size) in rev-vdW-DF2, 0.49 (43%) in r²SCAN+rVV10, 0.33 (29%) in optB88-vdW and 0.29 (25%) in RPBE. In rev-vdW-DF2, all of them were too strong. RPBE's error is mostly that of NH₃ and two alkanes, which it binds too weakly or not at all. In rev-vdW-DF2, 7 differences between them of over 0.2 eV (0.61 on average) were 25% off, and 100% had the right sign. So rev-vdW-DF2 missed our pass mark (0.2 eV and 25%, with differences under 50% off and 85% right in sign). Trends between faces are barely tested. No measured case had a halogen, a precursor or a large ligand, or was on Mo or a compound.", "A random 75 early fragments were searched again, about three times as hard and from another seed. In rev-vdW-DF2 that found a state over 0.1 eV lower (3% of a mean formation energy) in 6 of them, by at most 0.8 eV. The larger ones among them had had about 50 to 65 starts on PET-MAD, where later ones have 112."], "adsorption_energy_eV": {"reaction": "CO2(g) → CO2*", "rev-vdW-DF2": -0.15, "r²SCAN+rVV10": -0.22, "optB88-vdW": -0.21, "RPBE": 0.08, "range": "0.30 eV, 182% of their mean size (0.07 eV without RPBE)", "signs": "differ, but only by RPBE's"}, "formation_energy_eV": {"reaction": "2 H2O(g) + CH4(g) → CO2* + 4 H2(g)", "rev-vdW-DF2": 1.83, "r²SCAN+rVV10": 2.1, "optB88-vdW": 1.66, "RPBE": 2.1, "range": "0.44 eV, 23% of their mean size (0.44 eV without RPBE)", "signs": "agree"}, "desorption": {"about": "Whole, by detailed balance with an ideal gas, assuming that every collision sticks with no barrier, on 15 sites a nm². It may react sooner. The adsorbate's atoms vibrate harmonically on a rigid slab, with imaginary modes and those under 50 cm⁻¹ raised to that, which understates the entropy of what is loosely bound.", "°C": [200, 300, 400], "rev-vdW-DF2_zero_point_change_on_adsorbing_eV": 0.01, "free_energy_of_adsorption_at_10_Pa_eV": {"rev-vdW-DF2": [0.79, 0.97, 1.16], "r²SCAN+rVV10": [0.72, 0.91, 1.09], "optB88-vdW": [0.73, 0.92, 1.1]}, "log10_rate_constant_per_s": {"rev-vdW-DF2": [12.5, 12.6, 12.7], "r²SCAN+rVV10": [11.8, 12.0, 12.2], "optB88-vdW": [11.9, 12.1, 12.3], "range": [0.7, 0.6, 0.5]}, "unbound_at_this_structure_or_too_weakly_bound_for_a_rate_in": ["RPBE"]}, "in_rev-vdW-DF2": {"bonded": "no bond to the slab", "bonds_to_the_slab_Å": "none, and the nearest contact is 3.30 Å", "own_bonds_Å": {"O1–C2": 1.17, "C2–O3": 1.17}, "bader_charge_e": -0.04, "bader_charges_e": {"O1": -1.1, "C2": 2.16, "O3": -1.1}, "work_function_eV": {"clean": 5.33, "with_it": 5.26}, "moment_of_the_cell_μB": {"clean": 41.45, "with_it": 41.44}, "largest_move_of_a_slab_atom_Å": 0.0, "wavenumbers_cm-1": "10 17 30 43 46 609 625 1314 2326", "poses_and_their_eV_above_it_on_the_structures_mesh": [["no bond to the slab", 0.0], ["O to 1 Ni (×2); C to 2 Ni", 0.14], ["C to 1 Ni; O to 2 Ni", 0.14]], "structure_Å": "O1 0.00 0.00 3.31; C2 0.60 -1.01 3.30; O3 1.20 -2.01 3.30"}, "run_times": ["a search for a fragment's poses with the learned potential PET-MAD (67 atoms): 415 s on 16 vCPUs (Intel Xeon).", "relaxations with a learned potential, and not DFT (67 atoms): 14 s on one shared H100.", "rev-vdW-DF2 relaxation of a slab, 6 runs (64 to 67 atoms): 78 to 1,011 s each on 16 vCPUs (AMD EPYC, Intel Xeon).", "rev-vdW-DF2 single point on a slab, with a search for lower electronic states, 3 runs (64 to 67 atoms): 145 to 552 s each on 16 vCPUs (AMD EPYC, Intel Xeon).", "r²SCAN+rVV10 single point on a slab, with a search for lower electronic states, 2 runs (64 to 67 atoms): 420 to 550 s each on 16 vCPUs (AMD EPYC, Intel Xeon).", "optB88-vdW single point on a slab, with a search for lower electronic states, 2 runs (64 to 67 atoms): 158 to 173 s each on 16 vCPUs (AMD EPYC).", "RPBE single point on a slab, with a search for lower electronic states, 2 runs (64 to 67 atoms): 97 to 316 s each on 16 vCPUs (AMD EPYC, Intel Xeon).", "rev-vdW-DF2 force constants of an adsorbate by finite differences in the DFT code (67 atoms): 672 s on 16 vCPUs (Intel Xeon)."]}